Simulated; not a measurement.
{"formula": "YHf2N3", "space_group": "Immm", "property": "electric field gradients and quadrupole couplings", "method": {"name": "r²SCAN", "program": "dft", "known_error": "In our tests on 74 crystals, 83 quadrupole couplings of various elements lay typically 10% from the measured ones, and within 25% four times in five, though small ones can be far off."}, "notes": ["The gradients are for atoms at rest. Vzz is the tensor's principal value of largest size. A coupling is the size of eQVzz/h, for the isotope's tabulated quadrupole moment Q (Stone, IAEA, INDC(NDS)-0833, 2021). A site's number counts its element's sites in the structure's order.", "Spin–orbit coupling is left out, which can move the gradients at and beside Hf. In our tests it moved some heavy elements' by next to nothing, and Bi's in Bi₂Se₃ by over half."], "caution": "Some of these results are doubtful; see the notes after them.", "structure": {"cell": {"a": 3.26, "b": 4.648, "c": 9.838}, "sites": [["Y", "2a", 0, 0, 0], ["Hf", "4i", 0, 0, 0.3346], ["N", "2d", 0.5, 0, 0.5], ["N", "4j", 0.5, 0, 0.1782]], "relaxed_in": "r²SCAN", "starting_structure": "a calculated one from the Alexandria database"}, "values": {"sites": {"Y": {"Vzz_1e21_V_per_m2": -6.07, "asymmetry": 0.54}, "Hf": {"Vzz_1e21_V_per_m2": 10.4, "asymmetry": 0.14, "isotope": "177Hf", "quadrupole_coupling_size_MHz": 850, "highest_NQR_line_MHz": 182}, "N1": {"Vzz_1e21_V_per_m2": -1.76, "asymmetry": 0.33, "Vzz_axis": "along b (towards a neighbouring Y)", "isotope": "14N", "quadrupole_coupling_size_MHz": 0.872, "highest_NQR_line_MHz": 0.725}, "N2": {"Vzz_1e21_V_per_m2": 1.27, "asymmetry": 0.06, "Vzz_axis": "along b (towards a neighbouring Hf)", "isotope": "14N", "quadrupole_coupling_size_MHz": 0.628, "highest_NQR_line_MHz": 0.479}}}, "ground_state": {"method": "r²SCAN", "program": "dft", "energy_above_hull_meV_per_atom": 51, "magnetic_order": "none"}, "notes_on_the_results": {"notes": ["By Löwdin's projections, N1's p orbital along the axis of Vzz holds 1.44 electrons, and the two across it 1.41 each on average; N2's p orbital along the axis of Vzz holds 1.40 electrons, and the two across it 1.43 each on average. These counts move charge from anions to cations, so they compare only between sites with like neighbours, and to about 0.03 electron. In our tests an imbalance of under 0.2 electron followed the gradient poorly.", "At Y and Hf, a coarser mesh of k-points may change the gradient by up to a quarter, or by 0.04 × 10²¹ V/m² where it is small.", "The remaining notes are on the crystal's structure and ground state.", "Another structure of this formula, one from OQMD in space group P-3m1, lies 35 meV per atom below the crystal."]}, "run_times": {"this_property": ["r²SCAN single point with electric field gradients (6 atoms, 5,184 k-points): 19 s on 16 vCPUs (AMD EPYC).", "r²SCAN single point with electric field gradients (6 atoms, 2,560 k-points): 28 s on 4 vCPUs (AMD EPYC).", "r²SCAN single point (6 atoms, 1,125 k-points): 22 s on 4 vCPUs (AMD EPYC).", "Together these used 8.4 vCPU-minutes."]}}